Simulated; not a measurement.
{"formula": "Ti4FeRh5", "space_group": "P4/mmm", "property": "relaxed structure and formation energy", "method": {"name": "r²SCAN", "program": "dft", "known_error": "On magnetic metals in our tests, it missed measured formation enthalpies by 0.08 eV per atom and volumes by 2% on average. Its competing phases and elements may have used any of our builds. Put on one zero, their energies agreed within 0.13 meV per atom in nine of ten, but about one magnetic run in fifty ended in another state."}, "notes": ["A learned potential took the relaxation's first steps, and DFT finished it. No distortion of lower symmetry was looked for, except any that an order of spins or orbitals brings, so the crystal may be unstable against one.", "The hull is built from a list of measured and predicted phases of these elements, in the same method. Most of those were relaxed by a learned potential and then loosely by DFT, which in a few left the potential's cell as it was.", "In our tests the cohesive energies of 22 transition metals missed by 0.4 eV per atom on average, and a compound carries its elements' errors in proportion.", "The states at the Fermi level are averaged over about 0.1 eV.", "A label such as Ti1 counts that element's sites, in the structure's order.", "The formation energy is relative to ω-Ti (lower in r²SCAN than its usual form), ferromagnetic bcc Fe and fcc Rh.", "Our list of phases has no other structure of this formula, so none was compared.", "r²SCAN puts the magnetic metals Cr, Fe and Co too low in energy beside many of their compounds, so one that has been made can seem unstable, most of all where that element is among its competing phases. In our tests, the formation energies of CoSb, Co₂P, Zr₂Co, HfCo₂, FeGe, FeSi and Cr₃Si lay about 0.1 to 0.2 eV per atom above measured ones, but those of Pt's alloys with Cr or Fe (CrPt₃, FePt, FePt₃ and Fe₃Pt) lay about as far below.", "r²SCAN can give a metal moments that are too large, or that the real one lacks, and can choose the wrong order."], "caution": "Some of these results are doubtful; see the notes after them.", "values": {"formation_energy_eV_per_atom": -0.689, "energy_above_hull_meV_per_atom": 69, "cohesive_energy_eV_per_atom": 5.75, "band_gap_eV": 0.0, "states_at_fermi_level_per_eV_per_atom": 0.86, "unenhanced_sommerfeld_coefficient_mJ_per_K2_per_mol_of_atoms": 2.04, "density_g_per_cm3": 8.76, "volume_Å3_per_atom": 14.45, "magnetic_order": "ferromagnetic", "kind_of_order_is_decided_in_this_method": false, "net_moment_μB_per_formula_unit": 3.43, "dimensions_of_bonding": 3, "is_polar": false, "nearest_neighbours_Å": {"Ti–Rh": 2.59, "Fe–Rh": 2.64}, "neighbours": {"Ti1": "8 Rh (4 at 2.59 and 4 at 2.73 Å), 1 Fe at 2.72 Å and 5 Ti (1 at 3.04 and 4 at 3.15 Å)", "Ti2": "8 Rh (4 at 2.67 and 4 at 2.68 Å) and 6 Ti (1 at 2.98, 1 at 3.04 and 4 at 3.15 Å)", "Fe": "8 Rh at 2.64 Å and 2 Ti at 2.72 Å", "Rh1": "8 Ti at 2.68 Å and 6 Rh (2 at 2.95 and 4 at 3.15 Å)", "Rh2": "4 Ti at 2.59 Å, 4 Fe at 2.64 Å and 2 Rh at 2.82 and 2.90 Å", "Rh3": "8 Ti (4 at 2.67 and 4 at 2.73 Å) and 6 Rh (1 at 2.90, 1 at 2.95 and 4 at 3.15 Å)"}, "shortest_distances_of_other_pairs_Å": {"Fe–Fe": 3.15}, "lowest_mixture_of_other_formulas": [{"formula": "Ti9Rh11", "space_group": "I4/m", "share_of_atoms": 0.667, "formation_energy_eV_per_atom": -0.842, "structure_is_from": "our own calculations"}, {"formula": "Ti3Rh4", "space_group": "P-1", "share_of_atoms": 0.233, "formation_energy_eV_per_atom": -0.841, "structure_is_from": "our own calculations"}, {"formula": "Fe", "share_of_atoms": 0.1}], "energy_above_that_mixture_meV_per_atom": 69}, "structure": {"cell": {"a": 3.155, "c": 14.52}, "sites": [["Ti", "2g", 0, 0, 0.1876], ["Ti", "2g", 0, 0, 0.3972], ["Fe", "1a", 0, 0, 0], ["Rh", "1d", 0.5, 0.5, 0.5], ["Rh", "2h", 0.5, 0.5, 0.0971], ["Rh", "2h", 0.5, 0.5, 0.2966]], "relaxed_in": "r²SCAN", "before_relaxation": {"source": "a calculated one from the Alexandria database", "space_group": "P4/mmm", "cell": {"a": 3.179, "c": 14.552}, "sites": [["Ti", "2g", 0, 0, 0.1868], ["Ti", "2g", 0, 0, 0.3967], ["Fe", "1a", 0, 0, 0], ["Rh", "1d", 0.5, 0.5, 0.5], ["Rh", "2h", 0.5, 0.5, 0.0966], ["Rh", "2h", 0.5, 0.5, 0.2962]]}}, "notes_on_the_results": {"notes": ["The magnetic order is undecided, since the lowest states are too close to rank with confidence."]}, "run_times": {"relaxation_and_ground_state": ["The learned potential PET-OMat, first guess at the structure, which DFT may not use (10 atoms): 10 s on 4 vCPUs (Intel Xeon).", "r²SCAN single point, 7 runs (10 atoms): from 9 s (64 k-points, spin-polarised) to 23 s (512 k-points, spin-polarised, light settings) on 4 vCPUs (AMD EPYC), summing to 2.0 min.", "r²SCAN single point, 9 runs (spin-polarised): from 10 s (20 atoms, 196 k-points, light settings) to 66 s (40 atoms, 128 k-points, light settings) on 16 vCPUs, summing to 4.1 min.", "r²SCAN relaxation (10 atoms, 288 k-points, spin-polarised, 4 steps): 14 s on 16 vCPUs (AMD EPYC).", "r²SCAN single point with band energies (10 atoms, 676 k-points, bands at 162 k-points, spin-polarised): 21 s on 16 vCPUs (AMD EPYC).", "Together these used 83 vCPU-minutes."]}}